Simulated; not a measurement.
{"formula": "Rb3KF6", "space_group": "C2/m", "property": "band gap", "method": {"name": "HSE06, without phonons or spin–orbit coupling", "program": "dft", "known_error": "We have no test on such magnets, and in our tests on 44 magnetic insulators of 3d metals HSE06 missed the measured gap by 0.7 eV on average."}, "notes": ["HSE06's band edges were sought on its k-mesh, at points where the ground state's bands lie at or near their edges, and where its own levels pointed to a narrower gap. So a place that symmetry doesn't fix is usually taken from those bands, and is only rough.", "Coordinates of k are in the reciprocal axes of the conventional cell.", "The remaining notes are on the crystal's structure and ground state.", "r²SCAN can choose the wrong magnetic order, or give one to a crystal that really has none."], "values": {"band_gap_eV": 2.96, "gap_type": "direct", "valence_top_at": "near k = (0.24, 0.61, −0.12)", "conduction_bottom_at": "near k = (0.24, 0.61, −0.12)", "least_direct_gap_eV": 2.96, "sizes_of_the_largest_moments_within_atomic_spheres_μB": {"F": 0.47}}, "structure": {"cell": {"a": 9.42, "b": 9.132, "c": 7.039, "beta": 131.23}, "sites": [["Rb", "2a", 0, 0, 0], ["Rb", "4h", 0, 0.2854, 0.5], ["K", "2b", 0, 0.5, 0], ["F", "4i", 0.2982, 0, 0.5124], ["F", "8j", 0.247, 0.1454, 0.9735]], "relaxed_in": "r²SCAN", "starting_structure": "a calculated one from the Alexandria database"}, "ground_state": {"method": "r²SCAN", "program": "dft", "energy_above_hull_meV_per_atom": 75, "band_gap_eV": 1.08, "magnetic_order": "antiferromagnetic"}, "notes_on_the_results": {"notes": ["The valence bands are as high at the zone-boundary point k = (0, 0, 0.5), to within 0.01 eV.", "The conduction bands are as low at a point near k = (0.23, 0.6, −0.25), to within 0.01 eV."]}, "run_times": {"this_property": ["HSE06 single point with band energies (10 atoms, 32 k-points, bands at 5 k-points, spin-polarised): 20 s on 16 vCPUs (AMD EPYC)."]}}